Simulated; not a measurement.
{"material": "LaRu2P2", "space_group": "I4/mmm (139)", "method": "Plane-wave PAW DFT in our DFT code, on a perfect, fully ordered crystal, which may really be disordered, or stable only at another pressure or temperature. The main method, r²SCAN, relaxed it at 0 K within its space group, and searched its primitive cell for a lower electronic or magnetic state. Its Fermi surface is in r²SCAN, PBEsol, LAK (the meta-GGA of Lebeda, Aschebrock and Kümmel), HSE06 and r²SCAN with spin–orbit coupling, all from that structure and any moments, with no further search. Spin–orbit coupling is left out unless it's named. The interpolated bands were cut into sheets at a row of energies, for a thermal mean at 295 K, and Chambers's formula was summed over the electrons' semiclassical orbits on them, without magnetic breakdown. Except in any section on phonons, the scattering isn't calculated. Every state is assumed to have either the same mean free path λ or the same relaxation time, whose size then cancels from the weak-field Hall coefficient.", "definitions": "The Hall tensor R is that of E = (R B) × J, and is negative for electrons. Its mean is a third of its trace. The Hall density is 1/|eR|, from that mean, and counts the carriers only for a single round pocket. ρλ is the resistivity times an equal path, and its mean is that of the mean conductivity. The Hall mobility is the size of the mean R over the mean resistivity, so in an anisotropic metal it mixes directions. It's left out where the anisotropy is extreme, or puts it above the mobility for every choice of axes. The ballistic conductance is per area of the named plane. x lies along a, y in the plane of a and b, and z at right angles to both.", "tests": "Our tests, as shares of a Hall tensor's largest component (or of 0.5e-10 m³/C, if that is more), for assumed scattering: in the main method, finer meshes and sheets moved about 4,000 metals' tensors at 0 K by a median 0.3%, about one in 100 by over 10%, and the worst by 56%. Our own sum over the triangles stands in for the orbits where the usual sheets failed, where ρλ differs over tenfold between directions, or where the tensors at 0 and 295 K lie very far apart. In PBEsol, VASP with BoltzTraP2 repeated 131 cells of up to 8 atoms within a median 2.5% for equal paths and 5% for equal times, though a tenth were over about 20% off, and the worst 73%. The finer settings moved the mean transverse magnetoresistance at 100 T nm by a median 0.3% of itself and up to 20%, where it's over 0.001%. HSE06's k-mesh is twice as coarse as the others', and neither it nor the phonons' meshes were tested.", "lab_check": "Our Hall coefficients missed their lab check, which was fixed beforehand for equal paths. In 15 nonmagnetic compounds at room temperature, two of them silicides and none an aluminide, the main method's differed from the measured ones by a median 59%, with one sign wrong, and 5 of 14 elements' signs were wrong too. For equal times the compounds' differed by 57%, with no sign wrong. With the phonons' own scattering they differed by 39%, with no sign wrong, in the 14 that gave a value. Most of the measurements are of films or were read off figures, and three doubtful ones were left out. Other studies of three of our worst misses, which we looked for only afterwards, differ from those used by up to tenfold and lie nearer to ours, so these figures may overstate our errors up to twofold.", "series": ["Crystals in I4/mmm with 2 P, 2 Ru and 1 X in the primitive cell: Hall coefficients", "Crystals in I4/mmm with 1 La, 2 Ru and 2 X in the primitive cell: Hall coefficients"], "doubts": ["Some of these results are doubtful; see the notes after them."], "with_the_phonons'_scattering": "Its phonons weren't calculated, so its stability is unchecked too.", "Hall_coefficient_at_295_K_for_assumed_scattering_1e-10_m3_C": {"r²SCAN": {"equal_mean_free_paths": {"field along a": 1.25, "field along c": -3.41, "mean": -0.304}, "equal_relaxation_times": {"field along a": 2.0, "field along c": -4.63, "mean": -0.21}}, "PBEsol": {"equal_mean_free_paths": {"field along a": 1.06, "field along c": -2.55, "mean": -0.146}, "equal_relaxation_times": {"field along a": 1.77, "field along c": -4.4, "mean": -0.284}}, "LAK": {"equal_mean_free_paths": {"field along a": 1.33, "field along c": -3.59, "mean": -0.311}, "equal_relaxation_times": {"field along a": 2.08, "field along c": -4.59, "mean": -0.144}}, "HSE06": {"equal_mean_free_paths": {"field along a": 1.72, "field along c": -4.2, "mean": -0.252}, "equal_relaxation_times": {"field along a": 2.31, "field along c": -4.7, "mean": -0.024}}, "r²SCAN with spin–orbit coupling": {"equal_mean_free_paths": {"field along a": 1.24, "field along c": -3.48, "mean": -0.332}, "equal_relaxation_times": {"field along a": 2.02, "field along c": -4.62, "mean": -0.193}}}, "its_mean_for_equal_paths": {"sign": "All 5 methods with a value have it negative, though they share that assumption.", "range_across_methods_1e-10_m3_C": 0.186, "as_percent_of_their_mean_size": 69.0}, "by_band_in_r²SCAN_for_equal_paths": {"about": "The bands near the Fermi level, upwards in energy, but for those with next to no part. Two that a screw axis sticks together on a face of the zone count as one.", "bands": [{"percent_of_the_conductivity": 0.1, "part_of_the_mean_Hall_coefficient_1e-10_m3_C": 0.028}, {"percent_of_the_conductivity": 21.2, "part_of_the_mean_Hall_coefficient_1e-10_m3_C": 1.01}, {"percent_of_the_conductivity": 58.3, "part_of_the_mean_Hall_coefficient_1e-10_m3_C": -0.16}, {"percent_of_the_conductivity": 20.5, "part_of_the_mean_Hall_coefficient_1e-10_m3_C": -1.19}]}, "magnetoresistance": {"about": "The rise of the resistivity in a field, in % and to no finer than 0.001, for equal paths. It depends only on the field times the path. A mean is over fields and currents along x, y and z. These values have no lab check.", "transverse_mean": {"r²SCAN": {"100 T nm": 0.38, "1000 T nm": 16.0}, "PBEsol": {"100 T nm": 0.44, "1000 T nm": 17.0}, "LAK": {"100 T nm": 0.34, "1000 T nm": 15.0}, "HSE06": {"100 T nm": 0.34, "1000 T nm": 15.0}, "r²SCAN with spin–orbit coupling": {"100 T nm": 0.35, "1000 T nm": 15.0}}, "longitudinal_mean": {"r²SCAN": {"100 T nm": 0.18, "1000 T nm": 8.3}, "PBEsol": {"100 T nm": 0.2, "1000 T nm": 8.9}, "LAK": {"100 T nm": 0.15, "1000 T nm": 7.6}, "HSE06": {"100 T nm": 0.15, "1000 T nm": 8.0}, "r²SCAN with spin–orbit coupling": {"100 T nm": 0.17, "1000 T nm": 8.0}}, "in_r²SCAN_at_100_T_nm": {"field along x": {"current along x": 0.23, "current along y": 0.31, "current along z": 0.53}, "field along y": {"current along x": 0.31, "current along y": 0.23, "current along z": 0.53}, "field along z": {"current along x": 0.29, "current along y": 0.29, "current along z": 0.067}}}, "Fermi_surface": {"r²SCAN": {"rho_lambda_1e-16_ohm_m2": {"along a": 18.1, "along c": 9.21, "mean": 13.7}, "mean_speed_1e5_m_s": 5.32, "ballistic_conductance_1e15_S_m2": {"(001)": 0.669, "(100)": 0.44, "(110)": 0.432, "(101)": 0.503, "(111)": 0.47}}, "PBEsol": {"rho_lambda_1e-16_ohm_m2": {"along a": 18.2, "along c": 8.75, "mean": 13.4}, "mean_speed_1e5_m_s": 5.03, "ballistic_conductance_1e15_S_m2": {"(001)": 0.699, "(100)": 0.445, "(110)": 0.435, "(101)": 0.51, "(111)": 0.474}}, "LAK": {"rho_lambda_1e-16_ohm_m2": {"along a": 18.0, "along c": 9.53, "mean": 13.9}, "mean_speed_1e5_m_s": 5.47, "ballistic_conductance_1e15_S_m2": {"(001)": 0.651, "(100)": 0.438, "(110)": 0.433, "(101)": 0.501, "(111)": 0.47}}, "HSE06": {"rho_lambda_1e-16_ohm_m2": {"along a": 18.5, "along c": 9.57, "mean": 14.1}, "mean_speed_1e5_m_s": 6.64, "ballistic_conductance_1e15_S_m2": {"(001)": 0.653, "(100)": 0.427, "(110)": 0.424, "(101)": 0.488, "(111)": 0.462}}, "r²SCAN with spin–orbit coupling": {"rho_lambda_1e-16_ohm_m2": {"along a": 18.3, "along c": 9.2, "mean": 13.8}, "mean_speed_1e5_m_s": 5.3, "ballistic_conductance_1e15_S_m2": {"(001)": 0.669, "(100)": 0.436, "(110)": 0.428, "(101)": 0.5, "(111)": 0.466}}}, "at_0_K": {"Hall_coefficient_1e-10_m3_C": {"r²SCAN": {"equal_mean_free_paths": {"field along a": 1.48, "field along c": -4.36, "mean": -0.467}, "equal_relaxation_times": {"field along a": 1.99, "field along c": -4.73, "mean": -0.249}}}, "largest_change_of_a_component_with_finer_meshes_and_sheets_in_r²SCAN": {"equal_mean_free_paths": {"1e-10_m3_C": 0.004, "percent_of_the_largest_component": 0.1}, "equal_relaxation_times": {"1e-10_m3_C": 0.002, "percent_of_the_largest_component": 0.0}}}, "copper_calculated_likewise": {"Hall_coefficient_at_295_K_1e-10_m3_C": {"with_the_phonons'_scattering": {"r²SCAN": -0.399, "PBEsol": -0.389, "RPBE": -0.477}, "equal_mean_free_paths": {"r²SCAN": -0.357, "PBEsol": -0.358, "LAK": -0.35, "HSE06": -0.375}, "equal_relaxation_times": {"r²SCAN": -0.452, "PBEsol": -0.453, "LAK": -0.444, "HSE06": -0.472}}, "transverse_magnetoresistance_at_100_T_nm_percent": {"r²SCAN": 0.027, "PBEsol": 0.027, "LAK": 0.027, "HSE06": 0.028}}, "structure_in_r²SCAN": {"conventional_cell": {"lengths_A": [4.0246, 4.0246, 10.9891], "angles_deg": [90.0, 90.0, 90.0]}, "primitive_vectors_A": [[-2.0123, 2.0123, 5.4945], [2.0123, -2.0123, 5.4945], [2.0123, 2.0123, -5.4945]], "fractional_sites": [["La", 0.0, 0.0, 0.0], ["Ru", 0.75, 0.25, 0.5], ["Ru", 0.25, 0.75, 0.5], ["P", 0.3545, 0.3545, 0.0], ["P", 0.6455, 0.6455, 0.0]]}, "notes_on_the_results": {"doubts": ["In r²SCAN its bands' parts of the mean Hall coefficient for equal paths nearly cancel, so unequal scattering could change even its sign."]}, "run_times": ["r²SCAN relaxation of the crystal, with a search for lower electronic states, in our DFT code (5 atoms): 210 s on 32 vCPUs (AMD EPYC).", "r²SCAN Fermi sheets at 295 K, with their orbits in a magnetic field, in our DFT code (5 atoms): 276 s on 16 vCPUs (Intel Xeon).", "r²SCAN Fermi sheets at 0 K, with their orbits in a magnetic field, in our DFT code, 2 runs (5 atoms): 37 to 85 s each on 16 vCPUs (Intel Xeon).", "PBEsol Fermi sheets at 295 K, with their orbits in a magnetic field, in our DFT code (5 atoms): 115 s on 16 vCPUs (Intel Xeon).", "LAK Fermi sheets at 295 K, with their orbits in a magnetic field, in our DFT code (5 atoms): 34 s on 16 vCPUs (AMD EPYC).", "HSE06 Fermi sheets at 295 K, with their orbits in a magnetic field, in our DFT code (5 atoms): 60 s on 16 vCPUs (AMD EPYC).", "r²SCAN with spin–orbit coupling Fermi sheets at 295 K, with their orbits in a magnetic field, in our DFT code (5 atoms): 96 s on 16 vCPUs (Intel Xeon)."]}